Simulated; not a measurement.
{"formula": "BiSbTe", "space_group": "Pnma", "property": "relaxed structure and formation energy", "method": {"name": "r²SCAN+rVV10", "program": "dft", "known_error": "On compounds with a large volume per atom in our tests, it missed measured formation enthalpies by 0.06 eV per atom and volumes by 1.7% on average. Its competing phases and elements may have used any of our builds. Put on one zero, their energies agreed within 0.13 meV per atom in nine of ten, but about one magnetic run in fifty ended in another state."}, "notes": ["The hull is built from a list of measured and predicted phases of these elements, in the same method. Most of those were relaxed by a learned potential and then loosely by DFT, which in a few left the potential's cell as it was.", "Without spin–orbit coupling, which lowers free atoms of Tl, Pb, Bi and Po, the cohesive energy is too high.", "The formation energy is relative to rhombohedral Bi, rhombohedral Sb and trigonal Te.", "Our list of phases has no other structure of this formula, so none was compared."], "caution": "Some of these results are doubtful; see the notes after them.", "structure": {"cell": {"a": 8.396, "b": 4.266, "c": 11.088}, "sites": [["Bi", "4c", 0.1492, 0.25, 0.2235], ["Sb", "4c", 0.1145, 0.25, 0.4924], ["Te", "4c", 0.085, 0.25, 0.8487]], "relaxed_in": "r²SCAN+rVV10", "before_relaxation": {"source": "a calculated one from the Alexandria database", "space_group": "Pnma", "cell": {"a": 8.395, "b": 4.299, "c": 11.399}, "sites": [["Bi", "4c", 0.1548, 0.25, 0.2319], ["Sb", "4c", 0.1173, 0.25, 0.4956], ["Te", "4c", 0.0859, 0.25, 0.8462]]}}, "values": {"formation_energy_eV_per_atom": -0.089, "energy_above_hull_meV_per_atom": 64, "cohesive_energy_eV_per_atom": 2.7, "band_gap_eV": 0.0, "states_at_fermi_level_per_eV_per_atom": 0.019, "unenhanced_sommerfeld_coefficient_mJ_per_K2_per_mol_of_atoms": 0.04, "density_g_per_cm3": 7.67, "volume_Å3_per_atom": 33.09, "magnetic_order": "none", "formation_energy_with_spin_orbit_eV_per_atom": -0.055, "band_gap_with_spin_orbit_eV": 0.0, "states_at_fermi_level_with_spin_orbit_per_eV_per_atom": 0.06, "dimensions_of_bonding": 3, "is_polar": false, "nearest_neighbours_Å": {"Sb–Sb": 2.88, "Bi–Sb": 3.0, "Bi–Te": 3.01}, "neighbours": {"Bi": "1 Sb at 3.00 Å and 4 Te (2 at 3.01 and 2 at 3.39 Å)", "Sb": "2 Sb at 2.88 Å, 1 Bi at 3.00 Å and 2 Te at 3.67 Å [1 more Te at 3.96 Å]", "Te": "4 Bi (2 at 3.01 and 2 at 3.39 Å, the nearest two 90° apart) and 2 Sb at 3.67 Å"}, "lowest_mixture_of_other_formulas": [{"formula": "Bi4Te3", "space_group": "R-3m", "share_of_atoms": 0.389, "formation_energy_eV_per_atom": -0.202, "structure_is_from": "the Materials Project"}, {"formula": "Sb", "share_of_atoms": 0.333}, {"formula": "Bi2Te3", "space_group": "R-3m", "share_of_atoms": 0.278, "formation_energy_eV_per_atom": -0.268, "structure_is_from": "the Materials Project"}], "energy_above_that_mixture_meV_per_atom": 64}, "notes_on_the_results": {"notes": ["DFT reaches this structure both by itself and after a learned potential has taken the relaxation's first steps. No distortion of lower symmetry was looked for, except any that an order of spins or orbitals brings, so the crystal may be unstable against one.", "The values with spin–orbit coupling rest on a further run, with no atom moved. All the others leave it out. In our tests on four compounds of Pb, formation energies lay 0.12 eV per atom below measured enthalpies on average without the coupling, and 0.03 below with it. The coupling's change in the states at the Fermi level is only rough, above all near a band's edge, since its tetrahedra aren't corrected for the bands' curvature. The states vary steeply with energy near the Fermi level, so their average can be far from the density at that level itself.", "The states at the Fermi level are averaged over about 0.1 eV. The mesh of k-points doesn't resolve so few, so they and the Sommerfeld coefficient are only rough.", "Through its 4 Te, Bi shares edges with 4 Bi, and corners with 4 Bi (Bi–Te–Bi 140°). That count leaves out Sb.", "No moments survive from a start with parallel spins.", "It has no gap, as the valence and conduction bands overlap, by at least 0.03 eV.", "With spin–orbit coupling it has no gap, as the valence and conduction bands overlap by at least 0.08 eV. Without it there is none, as they overlap by at least 0.03 eV. The two overlaps come from different k-points, so a change in them needn't all be the coupling's.", "Its bands, in r²SCAN+rVV10, touch or overlap only slightly, and that functional can close a real gap."]}, "run_times": {"relaxation_and_ground_state": ["The learned potential PET-MAD, first guess at the structure, which DFT may not use (12 atoms): 11 s on 4 vCPUs (Intel Xeon).", "r²SCAN+rVV10 single point, 4 runs (12 atoms): from 7 s (36 k-points, light settings) to 34 s (30 k-points, spin-polarised) on 4 vCPUs, summing to 83 s.", "r²SCAN+rVV10 relaxation (12 atoms, 60 k-points, 10 steps): 32 s on 16 vCPUs (AMD EPYC).", "r²SCAN+rVV10 relaxation, 2 runs (12 atoms): 21 s (30 k-points, 8 steps) and 31 s (120 k-points, 2 steps) on 4 vCPUs (Intel Xeon).", "r²SCAN+rVV10 single point with band energies, 3 runs (12 atoms, 60 k-points): from 20 s (bands at 17 k-points) to 75 s (bands at 96 k-points) on 4 vCPUs (Intel Xeon), summing to 2.1 min.", "r²SCAN+rVV10 single point with band energies (12 atoms, 60 k-points, bands at 356 k-points): 22 s on 16 vCPUs (Intel Xeon).", "r²SCAN+rVV10 single point with density of states (12 atoms, 72 k-points, 576-point k-mesh for the density of states): 62 s on 4 vCPUs (AMD EPYC 9R45).", "r²SCAN+rVV10+SOC single point with density of states (12 atoms, 72 k-points, 576-point k-mesh for the density of states): 43 s on 16 vCPUs (AMD EPYC).", "r²SCAN+rVV10+SOC single point with band energies (12 atoms, 72 k-points, bands at 14 k-points): 28 s on 16 vCPUs (Intel Xeon).", "Together these used 56 vCPU-minutes."]}}